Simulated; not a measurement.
{"formula": "CaTiO3", "space_group": "Pm-3m", "property": "relaxed structure and ground state", "method": {"name": "PBE0", "program": "dft", "in_general": "The crystal is relaxed with density functional theory in a plane-wave PAW code, using PBE0, a hybrid functional with a quarter of exact exchange, with spin. DFT starts from a learned potential's guess (PET-MAD or PET-OMat) where that lies near the starting structure, and from the starting structure too where the guess goes far. A few collinear magnetic orders are tried wherever a moment survives, and the relaxation keeps the starting symmetry unless such an order lowers it. All this is at 0 K, for perfectly ordered crystals, without zero-point energy, spin–orbit coupling, a Hubbard U or long-range dispersion forces. Here r²SCAN relaxes each crystal first and searches its magnetic orders. PBE0 then relaxes it again on a coarser k-mesh, and its energy is corrected to the usual mesh by the change that r²SCAN shows between the two. In HSE06, where we tested it, that leaves an error of about 2 meV per atom in an insulator, and up to 20 in a metal. Where both functionals give a crystal no moments and a gap of over 0.15 eV, and r²SCAN shows that the coarser mesh displaces its structure, that is corrected in the same way.", "caveats": ["PBE0 is meant for wide gaps. In our tests, those that it put under 5 eV were 0.5 eV too wide on average, though ZnO's and AgCl's were a little too narrow."]}, "values": {"volume_Å3_per_atom": 11.34, "density_g_per_cm3": 3.98, "band_gap_eV": 4.17, "least_direct_gap_eV": 4.66, "magnetic_order": "none"}, "structure": {"cell": {"a": 3.842}, "sites": [["Ca", "1a", 0, 0, 0], ["Ti", "1b", 0.5, 0.5, 0.5], ["O", "3c", 0, 0.5, 0.5]], "relaxed_in": "PBE0", "starting_structure": "a calculated one from the Materials Project", "before_relaxation": {"space_group": "Pm-3m", "cell": {"a": 3.889}, "sites": [["Ca", "1a", 0, 0, 0], ["Ti", "1b", 0.5, 0.5, 0.5], ["O", "3c", 0, 0.5, 0.5]]}}, "notes_on_the_results": {"notes": ["Relaxed CaTiO₃: space group Pm-3m, 5 atoms in the primitive cell, 11.34 Å³ per atom, 3.98 g/cm³", "Neighbours: Ca has 12 O at 2.72 Å [CaO₁₂ cuboctahedron]. Ti has 6 O at 1.92 Å [TiO₆ octahedron]. O has 2 Ti at 1.92 Å (180° apart) and 4 Ca at 2.72 Å. The shortest Ca–Ti distance is 3.33 Å, Ca–Ca 3.84 Å and Ti–Ti 3.84 Å.", "Formation energy: −3.239 eV per atom, from fcc Ca (space group Fm-3m), ω-Ti (space group P6/mmm; PBE0 puts this form 12 meV per atom lower than hcp Ti) and O₂ molecules.", "Magnetism: no moments.", "r²SCAN had relaxed the crystal to 11.43 Å³ per atom.", "Band gap (PBE0): 4.17 eV, indirect, from R to Γ. The least direct gap is 4.66 eV, at Γ. On this structure r²SCAN's gap is 2.34 eV, and its least direct gap is 2.81 eV. PBE0 is meant for wide gaps. In our tests, those that it put under 5 eV were 0.5 eV too wide on average, though ZnO's and AgCl's were a little too narrow."], "on_the_method": {"caveats": ["At room temperature the crystal is orthorhombic, so a measurement may be of that form and not of this one."]}}, "run_times": {"this_calculation": ["r²SCAN single point, 4 runs (5 atoms): from 3 s (256 k-points, spin-polarised) to 5 s (686 k-points) on 4 vCPUs, summing to 14 s.", "r²SCAN relaxation (5 atoms, 256 k-points, 4 steps): 3 s on 4 vCPUs (AMD EPYC).", "PBE0 relaxation (5 atoms, 5×5×5 k-mesh, 5 steps): 16 s on 16 vCPUs (Intel Xeon).", "r²SCAN single point with band energies, 2 runs (5 atoms, 256 k-points): 5 s (bands at 72 k-points) and 6 s (bands at 16 k-points) on 4 vCPUs (Intel Xeon).", "PBE0 single point (5 atoms, 256 k-points): 5 s on 16 vCPUs (AMD EPYC).", "Together these used 7.5 vCPU-minutes."]}}